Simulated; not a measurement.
{"formula": "Ag2FeScO4", "space_group": "P-3m1", "property": "band gap and magnetic moments under pressure", "method": {"name": "r²SCAN+U (U = 2.5 eV on Fe), from cells of slightly less and more volume with the shape and atoms relaxed, at 0 K", "program": "dft", "known_error": "In our tests of r²SCAN on nine mostly stiff crystals without moments, the gap's dE/d ln V was on average 1.0 eV from the measured one and its dE/dP 7 meV per GPa, though a soft crystal's error per GPa can be many times that, and those tests say nothing of a magnet's slopes."}, "notes": ["The remaining notes are on the crystal's structure and ground state.", "In our tests on oxides, the gap in r²SCAN with a U missed measured ones by 0.5 eV on average, and was about as often too wide as too narrow.", "r²SCAN+U can choose the wrong magnetic order, or give one to a crystal that really has none."], "caution": "Some of these results are doubtful; see the notes after them.", "values": {"gap_slope_with_pressure_meV_per_GPa": -1.8, "gap_slope_with_log_volume_eV": 0.25, "least_direct_gap_slope_with_log_volume_eV": 0.25, "log_moment_slope_with_log_volume": 0.08, "hydrostatic_bulk_modulus_GPa": 137}, "structure": {"cell": {"a": 3.129, "c": 12.405}, "sites": [["Ag", "2d", "1/3", "2/3", 0.2472], ["Fe", "1a", 0, 0, 0], ["Sc", "1b", 0, 0, 0.5], ["O", "2d", "1/3", "2/3", 0.0793], ["O", "2d", "1/3", "2/3", 0.4149]], "relaxed_in": "r²SCAN+U (U = 2.5 eV on Fe)", "starting_structure": "a calculated one from the Open Quantum Materials Database"}, "ground_state": {"method": "r²SCAN+U", "program": "dft", "energy_above_hull_meV_per_atom": 13, "band_gap_eV": 1.89, "magnetic_order": "antiferromagnetic"}, "notes_on_the_results": {"notes": ["With 2% less and more volume (steps of 0.02 in ln V), and the shape and atoms relaxed, in the same magnetic order, the pressure changes by +2.85 and −2.62 GPa, which is a bulk modulus of 137 GPa. Each 1% of volume changes a by 0.42% and c by 0.17%.", "The r²SCAN+U gap changes by −7 meV when squeezed and by +3 meV when stretched, so dE/d ln V is 0.25 eV and dE/dP is −1.8 meV per GPa. The two sides differ, so that slope is rough.", "The least direct gap changes by −6 meV when squeezed and by +4 meV when stretched, so its dE/d ln V is 0.25 eV and its dE/dP is −1.8 meV per GPa.", "The integral of the spin density's size, which is 0.57 μB per atom, changes by −0.16% when squeezed and by +0.15% when stretched, so d ln m/d ln V is 0.08.", "A slope of under 1 eV in the volume is within the method's error, so even its sign is unsure.", "The remaining notes are on the crystal's structure and ground state.", "In its magnetic order, a distortion shifts atoms by up to 0.01 Å, which is averaged out in the structure that is given."]}, "run_times": {"this_property": ["r²SCAN+U relaxation in a fixed cell, 7 runs (32 atoms, 100 k-points, spin-polarised): from 57 s (2 steps) to 95 s (4 steps) on 16 vCPUs (AMD EPYC), summing to 8.5 min.", "r²SCAN+U single point with band energies, 3 runs (32 atoms, 100 k-points, bands at 31 k-points, spin-polarised): 42 to 47 s each on 16 vCPUs (AMD EPYC), summing to 2.2 min.", "Together these used 2.9 vCPU-hours."]}}